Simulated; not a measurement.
{"material": "A free film of rock salt (Fm-3m) MgO with (100) faces, 12 layers of cations thick, at its crystal's own lattice, bare", "series": ["A free film of rock salt (Fm-3m) MgO with (100) faces, at its crystal's own lattice, bare. What changes is the thickness.", "A free film of a compound in the phase rock salt (Fm-3m) with (100) faces, 12 layers of cations thick, at its crystal's own lattice, bare. What changes is the compound."], "method": "Plane-wave PAW DFT in VASP 6.6.1, with static nuclei and a 600 eV cutoff, on a neutral periodic film of Mg12O12 with 14 Å of vacuum and a dipole correction. It was cut from the crystal's r²SCAN+rVV10 structure (indexed on a cell of 4.187, 4.187 and 4.187 Å at 90.0°, 90.0° and 90.0°), with a face of 2.961 × 2.961 Å at 90.0°. Energies are on a 3×5 k-mesh that is shifted off Γ. Levels are on a 6×6 one with Γ, which can miss a band's edge, and so are HSE06's energies, as differences from r²SCAN+rVV10's. One-shot HSE06 is HSE06's energy and levels on r²SCAN+rVV10's orbitals, without self-consistency. There is no vibrational energy, substrate or electrode. The learned potential PET-MAD, with an electrostatic term of ours, relaxed 86 arrangements of a face on 1 cut between the layers of cations, with the inside held, and then 10 whole films. With its steps, r²SCAN+rVV10 relaxed 1 structure. No larger cell was searched, and no other phase unless the film fell into it. Every atom was free, with no symmetry. The other functionals' values are single points on that structure and on its crystal's. By our own marks, a film keeps its phase if at most a twentieth of its middle layers' bonds break, as few are new, and as vectors they lie within 0.35 Å of the crystal's on average. A bond that moves by over 1.2 Å counts as broken.", "known_errors": ["r²SCAN+rVV10's bare surface energies, as means over Wulff shapes, against 17 measured on oxides, nearly all by calorimetry on powders: 28% off on average (our mark is 25%), and 7 are too large in size; the changes between them are 79% off (mark 50%), and 37 of 49 go the right way. This missed our marks. The measurements disagree too: monoclinic ZrO2 has 3.45 J/m² by its heat of solution (Radha et al., 2009), and 1.93 by that of adsorbing water (Drazin and Castro, 2015).", "r²SCAN+rVV10's shifts of the outer atoms, against 18 from diffraction on TiO2, Al2O3, MgO and ZnO: 64% off on average (our mark is 40%), and 12 are too large in size; 16 of 18 have the right sign. This missed our marks.", "The crystals' ionisation energies in HSE06, one-shot or self-consistent, against 9 from photoemission on oxides and GaN: 7% off on average (our mark is 10%), and 3 are too large in size; the changes between them are 71% off (mark 50%), and 24 of 27 go the right way. This missed our marks.", "A search with twice the effort, from another seed, found a lower form, by over 0.02 J/m², in 0 of 40 bare films that keep their phase. The largest gain was 0.00 J/m², or 0% of their mean surface energy.", "The records give the forms so found, but a film with no such start may have missed as much.", "In PBEsol, Quantum ESPRESSO's energies for each area differ from VASP's by 1.1% on average, in 82 of our bare films.", "On average over the 12 of our bare MgO films that had both, one-shot HSE06 differs from self-consistent HSE06 by 0.3% in the energy for each area, +0.18 eV (+3.1%) in the ionisation energy and +0.05 eV (+1.3%) in the gap."], "thickness_at_the_crystal's_density_nm": 2.51, "r²SCAN+rVV10_phase": "Of the 36 bonds that its middle has as cut, it has broken 0, and it has made 0 new. As vectors they lie 0.00 Å from the crystal's. The coordination there is 6.0. So it keeps its phase.", "energies": {"about": "The film's energy over that of its crystal, for the area of its two faces, so it's their mean.", "surface_energy_J_per_m2": {"r²SCAN+rVV10": 1.283, "r²SCAN": 1.096, "PBEsol": 1.0, "LDA": 1.194, "one-shot HSE06": 0.98, "spread_as_percent_of_the_main_value": 24}, "the_compound's_usual_phase": "rock salt (Fm-3m)", "the_film's_energy_over_that_phase's_crystal_meV_per_cation": {"r²SCAN+rVV10": 117.0, "r²SCAN": 99.9, "PBEsol": 91.2, "LDA": 108.9, "one-shot HSE06": 89.3}}, "r²SCAN+rVV10_stress": {"about": "The film's stress beyond its crystal's, as the mean of its two faces. It's positive where a face would shrink, and x is along the cell's first axis.", "surface_stress_N_per_m": {"xx": 3.45, "yy": 3.45, "xy": 0.0}}, "levels_eV": {"the_top's_vacuum_over_the_bottom's": {"r²SCAN+rVV10": 0.0, "r²SCAN": 0.0, "PBEsol": 0.0, "LDA": 0.0}, "about_the_edges": "Against the vacuum beside each face. The film's own edges are its last filled and first empty levels, wherever in the film they lie. The crystal's edges are those of the bulk, placed by the mean potential at the middle layers' cations, so they leave out surface states and confinement.", "the_film's_own_edges": {"r²SCAN+rVV10": {"top": {"ionisation_energy": 5.46, "electron_affinity": 1.2}, "bottom": {"ionisation_energy": 5.46, "electron_affinity": 1.2}, "gap": 4.26}, "one-shot HSE06": {"top": {"ionisation_energy": 6.24, "electron_affinity": 1.15}, "bottom": {"ionisation_energy": 6.24, "electron_affinity": 1.15}, "gap": 5.09}}, "the_crystal's_edges": {"r²SCAN+rVV10": {"top": {"ionisation_energy": 5.45, "electron_affinity": -0.3}, "bottom": {"ionisation_energy": 5.44, "electron_affinity": -0.3}, "gap": 5.75}, "one-shot HSE06": {"top": {"ionisation_energy": 6.23, "electron_affinity": -0.37}, "bottom": {"ionisation_energy": 6.22, "electron_affinity": -0.38}, "gap": 6.6}}}, "r²SCAN+rVV10_structure": {"about": "Coordinations are Hoppe's effective ones, with their weighted bond lengths. An anion's charge is Bader's, with its hydrogens'. A face's anions are those down to 1.2 Å under its outer layer of cations.", "space_group_within_0.05_A": "P2_1/m", "its_cut_leaves_two_like_faces": true, "the_crystal": {"coordination": 6.0, "bond_A": 2.093, "bader_charge_e": 1.67, "anions": ["1 O on 6 cations at 2.09 Å, -1.67 e"]}, "layers_of_cations_from_the_top": {"coordination": [5.0, 6.0, 6.0, 6.0, 6.0, 6.0, 6.0, 6.0, 6.0, 6.0, 6.0, 5.0], "bond_A": [2.091, 2.097, 2.093, 2.093, 2.093, 2.093, 2.093, 2.093, 2.093, 2.093, 2.097, 2.091], "bader_charge_e": [1.68, 1.67, 1.67, 1.67, 1.67, 1.67, 1.67, 1.67, 1.67, 1.67, 1.67, 1.68]}, "spacings_between_them_A": [2.071, 2.098, 2.091, 2.093, 2.091, 2.092, 2.091, 2.093, 2.091, 2.098, 2.071], "their_changes_from_the_crystal's_percent": [-1.1, 0.2, -0.1, 0.0, -0.1, 0.0, -0.1, 0.0, -0.1, 0.2, -1.1], "each_face's_anions_and_any_foreign_ones_inside": {"top": ["1 O on 5 cations at 2.10 Å, -1.68 e"], "bottom": ["1 O on 5 cations at 2.10 Å, -1.68 e"]}, "cell_A": [[2.961, 0.0, 0.0], [0.0, 2.961, 0.0], [0.0, 0.0, 37.1]], "fractional_positions": {"O": "0.5057 0.5120 0.8109; 0.0053 0.0119 0.7537; 0.5044 0.5117 0.6973; 0.0031 0.0114 0.6409; 0.5015 0.5109 0.5846; 0.9996 0.0103 0.5282; 0.4978 0.5096 0.4718; 0.9961 0.0090 0.4154; 0.4946 0.5084 0.3591; 0.9936 0.0080 0.3026; 0.4929 0.5077 0.2463; 0.9927 0.0076 0.1891", "Mg": "0.0058 0.0120 0.8097; 0.5054 0.5120 0.7539; 0.0045 0.0118 0.6973; 0.5031 0.5114 0.6410; 0.0015 0.0109 0.5846; 0.4996 0.5103 0.5282; 0.9977 0.0096 0.4718; 0.4960 0.5090 0.4154; 0.9946 0.0084 0.3590; 0.4935 0.5080 0.3027; 0.9928 0.0077 0.2461; 0.4926 0.5076 0.1903"}}, "run_times": ["a crystal's r²SCAN+rVV10 relaxation in VASP, with steps from PET-MAD (2 atoms): 89 s on 8 vCPUs (AMD EPYC).", "a search of the faces with the learned potential PET-MAD, 2 runs (24 atoms): 86 to 139 s each on 16 vCPUs (AMD EPYC, Intel Xeon).", "a film's r²SCAN+rVV10 relaxation in VASP, with steps from PET-MAD (24 atoms): 491 s on 16 vCPUs (AMD EPYC).", "a film's single points in VASP, in r²SCAN+rVV10, r²SCAN, PBEsol and the LDA, with Bader's charges by critic2 (24 atoms): 327 s on 16 vCPUs (Intel Xeon).", "a film's one-shot HSE06 single point in VASP, after one in r²SCAN+rVV10 (24 atoms): 369 s on 16 vCPUs (AMD EPYC).", "a crystal's single points in VASP, in r²SCAN+rVV10, r²SCAN, PBEsol and the LDA, with Bader's charges by critic2, 2 runs (2 atoms): 55 to 153 s each on 8 vCPUs (AMD EPYC).", "a crystal's one-shot HSE06 single point in VASP, after one in r²SCAN+rVV10, 2 runs (2 atoms): 62 to 71 s each on 8 vCPUs (AMD EPYC)."]}